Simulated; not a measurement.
{"formula": "Gd2ZnTiO6", "space_group": "P2_1/c", "property": "band gap and magnetic moments under pressure", "method": {"name": "r²SCAN, from cells of slightly less and more volume with the shape and atoms relaxed, at 0 K", "program": "dft", "known_error": "In our tests of r²SCAN on nine mostly stiff crystals without moments, the gap's dE/d ln V was on average 1.0 eV from the measured one and its dE/dP 7 meV per GPa, though a soft crystal's error per GPa can be many times that, and those tests say nothing of a magnet's slopes."}, "notes": ["The remaining notes are on the crystal's structure and ground state.", "In a wide-gap oxide of Ti, V, Nb, Ta, Mo or W, the gap in r²SCAN is typically 0 to 15% below the measured edge of absorption, by our tests.", "r²SCAN can choose the wrong magnetic order, or give one to a crystal that really has none."], "caution": "Some of these results are doubtful; see the notes after them.", "structure": {"cell": {"a": 5.356, "b": 5.66, "c": 9.328, "beta": 124.57}, "sites": [["Gd", "4e", 0.2311, 0.0666, 0.7484], ["Zn", "2a", 0, 0, 0], ["Ti", "2d", 0.5, 0, 0.5], ["O", "4e", 0.1508, 0.1862, 0.4472], ["O", "4e", 0.2581, 0.7074, 0.4414], ["O", "4e", 0.3662, 0.0382, 0.2576]], "relaxed_in": "r²SCAN", "starting_structure": "a calculated one from the Materials Project"}, "values": {"gap_slope_with_pressure_meV_per_GPa": -4.1, "gap_slope_with_log_volume_eV": 0.75, "least_direct_gap_slope_with_log_volume_eV": 0.75, "log_moment_slope_with_log_volume": 0.02, "hydrostatic_bulk_modulus_GPa": 183}, "ground_state": {"method": "r²SCAN", "program": "dft", "energy_above_hull_meV_per_atom": 18, "band_gap_eV": 3.47, "magnetic_order": "antiferromagnetic"}, "notes_on_the_results": {"notes": ["With 2% less and more volume (steps of 0.02 in ln V), and the shape and atoms relaxed, in the same magnetic order, the pressure changes by +3.82 and −3.49 GPa, which is a bulk modulus of 183 GPa. Each 1% of volume changes a by 0.33%, b by 0.29% and c by 0.37%, and the angles too.", "The r²SCAN gap changes by −18 meV when squeezed and by +12 meV when stretched, so dE/d ln V is 0.75 eV and dE/dP is −4.1 meV per GPa.", "The gap stays direct, so the least direct gap has nearly the same slope.", "The integral of the spin density's size, which is 1.41 μB per atom, changes by −0.03% when squeezed and by +0.03% when stretched, so d ln m/d ln V is 0.02.", "A slope of under 1 eV in the volume is within the method's error, so even its sign is unsure."]}, "run_times": {"this_property": ["r²SCAN relaxation in a fixed cell, 9 runs (20 atoms, 168 k-points, spin-polarised): from 43 s (3 steps) to 2.2 min (4 steps) on 16 vCPUs, summing to 15 min.", "r²SCAN single point with band energies, 3 runs (20 atoms, 168 k-points, spin-polarised): from 26 s (bands at 69 k-points) to 1.9 min (bands at 70 k-points) on 16 vCPUs, summing to 2.8 min.", "Together these used 4.8 vCPU-hours."]}}